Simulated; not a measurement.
{"step": "CH3C(CH3)N* → CH3CN* + CH3*", "face": "TiN(100)", "about": "Part of a network of reactions for the thermal atomic layer deposition of TiN on itself. The slab was cut from the crystal at rev-vdW-DF2's lattice (a = 4.230 Å), and is 6.4 Å thick, with its lowest 50% of atoms held and N and Ti outermost. In rev-vdW-DF2 it had the lowest surface energy of 6 endings with the film's own formula, of 6 low-index faces that aren't polar, each in its smallest cell. In rev-vdW-DF2's tests of this slab with Cl, CO and an adatom, a finer k-mesh than the energies' moved an energy of adsorption by up to 0.03 eV (1.4%), a wider cell (where the site was the same) by 0.010 eV (0.5%), and more held layers by 0.12 eV (6.2%), where the percentages are of those energies' mean size. Its low work function can bring the program's warning of density in the vacuum, but 7.5 Å more vacuum moved the energies of NH₃, NH₂ and Br by under 0.001 eV (0.1% of their binding). Vibrations are taken on a rigid slab, so by the reduced mass the stretch of a bond to one of its N, other than H's, can be a quarter or more too low.", "method": "Plane-wave PAW DFT in our DFT code. rev-vdW-DF2 made the structures and vibrations, from starts that learned potentials proposed, and r²SCAN+rVV10, optB88-vdW and RPBE are single points on those structures. optB88-vdW is close kin to rev-vdW-DF2, so their agreement shows little, and RPBE has no dispersion, so it binds large fragments too weakly. A star marks what is adsorbed. Each fragment is alone in its cell on a clean face, where a film that grows is crowded and rough. Energies are electronic, with no zero-point energy unless they say so. The slab is Ti48N48, with its lowest 48 atoms held, in a cell of 1.07 nm² by 25 Å, with a dipole correction. Its k-mesh is 2×2 shifted for structures and 3×3 for energies, which are extrapolated from a Gaussian smearing of 0.2 eV. Each energy had a search for lower electronic states. rev-vdW-DF2's also tested for a magnet, and the other methods have spin only where it found one. Wavenumbers are with the slab held still, so by the reduced mass the stretch of a bond to one of its atoms is too low, by up to about half where that atom is much the lighter. Reactants and products are each at their lowest found, and apart, from runs that aren't among those timed here. Atoms count as bonded within 1.22 times the sum of their covalent radii plus 0.1 Å, and hollows of different stacking aren't told apart.", "search": "The learned potential PET-MAD began 18 scans and 40 guesses with the bonds half made, and refined the lowest, which it also tried at 24 other places. Another learned potential climbed from 32 copies of the lowest tops. DFT tried 3 of the lowest paths, and a lower one may exist. Moves between sites and conformers are taken to be faster than the step. One calculator jumped between all these structures, which is the likely cause of any warning on its trajectory's energy.", "known_errors": ["Against 15 barriers of small molecules on Ru, Rh, Ir and NiAl, derived from measurements (three are those of functionals that match molecular beams, one of them RPBE), the mean absolute error was 0.41 eV (46% of the mean size) in rev-vdW-DF2, 0.50 (55%) in r²SCAN+rVV10, 0.35 (39%) in optB88-vdW and 0.16 (18%) in RPBE. On average rev-vdW-DF2 put the 7 from the gas 0.56 eV (77%) too low, the 5 splittings on the surface 0.29 eV (31%) too low and the 3 recombinations 0.28 eV (22%) too high. In rev-vdW-DF2, 29 differences between them of over 0.2 eV (0.87 on average) were 58% off, and 86% had the right sign. So rev-vdW-DF2 missed our pass mark (0.2 eV and 25%, with differences under 50% off and 85% right in sign). RPBE met it. Trends between faces are barely tested. No measured case had a halogen, a precursor or a large ligand, or was on Mo or a silicide.", "A random 162 steps were searched again on PET-MAD alone, about three times as hard and from another seed. In rev-vdW-DF2 its top was over 0.1 eV lower (about 14% of a typical barrier) in 24, and that much higher in 11. Only 10 of the lower ones were converged saddles that lead to the products, and those were at most 0.5 eV lower.", "As a test of the program alone, VASP made r²SCAN+rVV10 single points on the same structures for 1099 steps of smaller fragments without spin. Its barriers differed from our DFT code's by a mean 0.004 eV (0.6% of their mean size), and by at most 0.03."], "outcome": "The top is a saddle that was converged on DFT's forces, with a negative curvature along its mode. DFT relaxations from its two sides gave the structures before and after it. Those could stop at 0.05 eV/Å, so either may be a shelf and no true minimum.", "top_above_the_reactants_eV": {"rev-vdW-DF2": 1.43, "r²SCAN+rVV10": 1.44, "optB88-vdW": 1.41, "RPBE": 1.68, "range": "0.27 eV, 18% of their mean size (0.03 eV without RPBE)"}, "reaction_energy_eV": {"rev-vdW-DF2": 0.81, "r²SCAN+rVV10": 0.77, "optB88-vdW": 0.75, "RPBE": 0.82, "range": "0.07 eV, 9% of their mean size (0.06 eV without RPBE)", "signs": "agree"}, "rates": {"about": "By transition-state theory, at kT/h over the highest in free energy of the top and the two sides, with no tunnelling, diffusion or count of equivalent paths. Where two fragments meet, a constant is per site, and is to be multiplied by both coverages. The adsorbate's atoms vibrate harmonically on a rigid slab, with imaginary modes and those under 50 cm⁻¹ raised to that, which understates the entropy of what is loosely bound.", "°C": [200, 300, 400], "forward": {"rev-vdW-DF2_zero_point_change_to_the_top_eV": -0.1, "rev-vdW-DF2_prefactor_over_the_top_at_300_°C_per_s": "1.9e+12", "log10_rate_constant_per_s": {"rev-vdW-DF2": [-2.0, 0.6, 2.4], "r²SCAN+rVV10": [-2.1, 0.5, 2.3], "optB88-vdW": [-1.8, 0.8, 2.6], "RPBE": [-4.7, -1.6, 0.5], "range": [2.9, 2.4, 2.1], "range_without_RPBE": [0.3, 0.3, 0.3]}}, "backward": {"rev-vdW-DF2_zero_point_change_to_the_top_eV": 0.02, "rev-vdW-DF2_prefactor_over_the_top_at_300_°C_per_s": "9.2e+10", "log10_rate_constant_per_s": {"rev-vdW-DF2": [4.2, 5.3, 6.1], "r²SCAN+rVV10": [3.7, 5.0, 5.8], "optB88-vdW": [3.8, 5.0, 5.9], "RPBE": [1.6, 3.2, 4.4], "range": [2.6, 2.1, 1.7], "range_without_RPBE": [0.5, 0.3, 0.3]}}}, "in_rev-vdW-DF2": {"apart": {"CH3C(CH3)N*": "N to 1 Ti", "CH3*": "C to 1 Ti", "CH3CN*": "N to 1 Ti"}, "along_the_path": {"before": {"eV_against_the_top_on_the_structures_mesh": -1.39, "parting_C5–C6_Å": 1.53, "bonded": "N to 1 Ti"}, "top": {"eV_against_the_top_on_the_structures_mesh": 0.0, "parting_C5–C6_Å": 2.21, "bonded": "C to 1 Ti; N to 1 Ti"}, "after": {"eV_against_the_top_on_the_structures_mesh": -0.75, "parting_C5–C6_Å": 3.22, "bonded": "C to 1 Ti; N to 1 Ti"}}, "at_the_top": {"bonds_to_the_slab_Å": {"C6–Ti(s)": [2.4], "N10–Ti(s)": [2.13]}, "own_bonds_Å": {"C1–C5": 1.47, "C5–N10": 1.19}, "bader_charge_e": -0.61, "bader_charges_e": {"C1": 0.07, "C5": 0.87, "C6": -0.39, "N10": -1.34}, "work_function_eV": {"clean": 3.17, "with_it": 2.95}, "d_band_centre_of_the_bonded_atoms_when_clean_eV": 0.79, "largest_move_of_a_slab_atom_Å": 0.17, "wavenumbers_cm-1": "555i 43 92 145 159 176 189 222 255 347 414 433 496 708 776 947 1013 1014 1306 1343 1348 1411 1420 1986 2935 2999 3015 3023 3147 3196", "structure_Å": "C1 0.00 0.00 4.57; H2 0.84 -0.57 4.99; H3 0.04 1.04 4.92; H4 -0.95 -0.42 4.93; C5 0.04 -0.03 3.09; C6 -1.70 1.13 2.39; H7 -0.82 1.69 2.10; H8 -1.89 0.09 2.11; H9 -2.41 1.61 3.06; N10 0.63 -0.43 2.14; Ti(s) -1.83 1.21 -0.01; Ti(s) 0.68 -0.47 0.01"}}, "run_times": ["a search for a fragment's poses with the learned potential PET-MAD (106 atoms): 503 s on 16 vCPUs (Intel Xeon).", "a search for a step's saddles with the learned potential PET-MAD (106 atoms): 929 s on 16 vCPUs (Intel Xeon).", "rev-vdW-DF2 search for a saddle and its ends in our DFT code, with the learned potential PET-MAD choosing the steps, 2 runs (106 atoms): 350 to 470 s each on 16 vCPUs (AMD EPYC).", "rev-vdW-DF2 relaxation of a slab in our DFT code (96 atoms): 72 s on 16 vCPUs (Intel Xeon).", "rev-vdW-DF2 single point on a slab in our DFT code, with a search for lower electronic states, 3 runs (96 to 106 atoms): 53 to 339 s each on 16 vCPUs (AMD EPYC, Intel Xeon).", "r²SCAN+rVV10 single point on a slab in our DFT code, with a search for lower electronic states, 2 runs (96 to 106 atoms): 141 to 291 s each on 16 vCPUs (AMD EPYC).", "optB88-vdW single point on a slab in our DFT code, with a search for lower electronic states, 2 runs (96 to 106 atoms): 53 to 58 s each on 16 vCPUs (AMD EPYC).", "RPBE single point on a slab in our DFT code, with a search for lower electronic states, 2 runs (96 to 106 atoms): 76 to 125 s each on 16 vCPUs (AMD EPYC, Intel Xeon).", "searches for saddles and their ends with a learned potential, and not DFT (106 atoms): 18 s on one shared H100.", "rev-vdW-DF2 force constants of an adsorbate by finite differences in our DFT code, 2 runs (106 atoms): 510 to 1,712 s each on 16 vCPUs (AMD EPYC, Intel Xeon)."]}